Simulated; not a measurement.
{"formula": "YCrSeO6", "space_group": "P-31c", "property": "band gap", "method": {"name": "HSE06, without phonons or spin–orbit coupling", "program": "dft", "known_error": "In our tests on 44 magnetic insulators of 3d metals, HSE06 missed the measured gap, mostly an edge of absorption, by 0.7 eV on average, and was usually too wide."}, "notes": ["Whether the gap is direct is judged in the zone of the magnetic cell, which is twice as large as the crystal's primitive cell and folds its bands.", "Excitations within a partly filled d shell can absorb light far below this gap.", "The remaining notes are on the crystal's structure and ground state.", "r²SCAN+U can choose the wrong magnetic order, or give one to a crystal that really has none."], "structure": {"cell": {"a": 4.969, "c": 9.638}, "sites": [["Y", "2b", 0, 0, 0], ["Cr", "2c", "1/3", "2/3", 0.25], ["Se", "2d", "2/3", "1/3", 0.25], ["O", "12i", 0.0249, 0.3788, 0.6437]], "relaxed_in": "r²SCAN+U (U = 1 eV on Cr)", "starting_structure": "a calculated one from the Open Quantum Materials Database"}, "values": {"band_gap_eV": 3.81, "gap_type": "indirect", "least_direct_gap_eV": 3.91, "sizes_of_the_largest_moments_within_atomic_spheres_μB": {"Cr": 2.41}}, "ground_state": {"method": "r²SCAN+U", "program": "dft", "energy_above_hull_meV_per_atom": 39, "band_gap_eV": 2.46, "magnetic_order": "antiferromagnetic"}, "run_times": {"this_property": ["HSE06 single point with band energies (36 atoms, 20 k-points, bands at 7 k-points, spin-polarised): 2.6 min on 16 vCPUs (AMD EPYC)."]}}